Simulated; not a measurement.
{"formula": "Li2YBiS4", "space_group": "P2/m", "property": "orbital make-up of the electronic states", "method": {"name": "r²SCAN, with Löwdin's projections of the states", "program": "our DFT code", "known_error": "In our tests on 61 crystals, our DFT code and VASP agreed within 0.05 eV on a centre and 1 point on a share nine times in ten, but another choice of orbitals often changes a share by 10 to 60% of itself, and typically moves a centre by 0.1 eV, or by 0.3 for an early metal's d and 0.7 for a metal's p."}, "notes": ["Our DFT code projects the states on free atoms' orbitals, made orthogonal by Löwdin's method, and our own script averages over energy, so counts and shares are approximate.", "A shell's centre is the mean energy of the middle 80% of its filled states, over all its element's atoms, and its marks are the means around their 10% and 90% points. Its count includes its share of the bonds, so a formally empty shell has one too.", "Energies are from the valence-band top, and states are counted down to −17 eV. A shell may have gaps between its marks, so its centre is a mean and needn't be a level. Weight in a distant band can pull a mark far out, and the centre too.", "The shares of the highest filled and the lowest empty state are means over any states that are degenerate with them. Those within 0.3 eV can differ, since a flatter band nearby can outweigh that state.", "The rest of the states lies in shells that aren't named, such as most elements' outer s, or in no orbital, as between the atoms. Most metals' empty p shells aren't projected on, so their neighbours' counts and shares take in part of that weight.", "The d shell of Y is wide enough to take in part of the neighbours' states, so its weight in the filled states can be too high.", "These states are calculated without spin–orbit coupling, which would split Bi 6p.", "The remaining notes are on the crystal's structure and ground state.", "Without spin–orbit coupling, the gap in r²SCAN of a compound of Pb, Bi or Po can be far wider than the real one, as it is in PbTe and Bi₂Te₃.", "With spin–orbit coupling a gap in r²SCAN is usually too narrow, so it needn't be nearer the real one than the gap without."], "values": {"filled_shells": {"Y 4d": {"electrons_per_atom": 1.8, "centre_eV": null, "lower_mark_eV": null, "upper_mark_eV": -1.3}, "Bi 6s": {"electrons_per_atom": 2.0, "centre_eV": -9.72, "lower_mark_eV": -13.5, "upper_mark_eV": -1.6}, "Bi 6p": {"electrons_per_atom": 2.1, "centre_eV": null, "lower_mark_eV": null, "upper_mark_eV": -2.4}, "S 3p": {"electrons_per_atom": 4.9, "centre_eV": -2.19, "lower_mark_eV": -3.9, "upper_mark_eV": -0.9}}, "shares_within_0.3_eV_of_the_valence_band_top_percent": {"S 3p": 79, "Bi 6s": 14, "Y 4d": 4, "Bi 6p": 1, "the rest": 2}, "shares_within_0.3_eV_of_the_conduction_band_bottom_percent": {"Bi 6p": 41, "Y 4d": 24, "S 3p": 13, "the rest": 21}, "shares_of_the_highest_filled_state_percent": {"S 3p": 85, "Bi 6s": 13, "the rest": 2}, "shares_of_the_lowest_empty_state_percent": {"Bi 6p": 62, "S 3p": 17, "the rest": 21}}, "structure": {"cell": {"a": 6.647, "b": 3.932, "c": 6.859, "beta": 110.25}, "sites": [["Li", "1a", 0, 0, 0], ["Li", "1f", 0, 0.5, 0.5], ["Y", "1e", 0.5, 0.5, 0], ["Bi", "1g", 0.5, 0, 0.5], ["S", "2m", 0.2487, 0, 0.7541], ["S", "2n", 0.2422, 0.5, 0.2394]], "relaxed_in": "r²SCAN", "starting_structure": "a calculated one from the Alexandria database"}, "ground_state": {"method": "r²SCAN", "program": "our DFT code", "energy_above_hull_meV_per_atom": 3, "magnetic_order": "none"}, "notes_on_the_results": {"notes": ["Part of Y 4d lies far down, among the s bands, which pull its lower mark down to −12.1 eV, and can pull its centre too, which comes out at −3.70 eV, so neither is given as a value.", "Part of Bi 6p lies far down, among the s bands, which pull its lower mark down to −12.2 eV, and can pull its centre too, which comes out at −4.61 eV, so neither is given as a value."]}, "run_times": {"this_property": ["Our DFT code, r²SCAN single point with density of states (8 atoms, 112 k-points, 1,134-point k-mesh for the density of states): 25 s on 16 vCPUs (Intel Xeon)."]}}